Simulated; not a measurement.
{"formula": "MnSO4·5H2O", "space_group": "P-1", "property": "effective masses", "method": {"name": "r²SCAN+U+rVV10 without spin–orbit coupling or phonons, as the bare bands' conductivity masses, averaged over each edge's carriers at 300 K", "program": "The DFT code and BoltzTraP2 26.3.1"}, "notes": ["A carrier's mass is the harmonic mean over directions.", "The distance to the next band is the least at one k-point, among the states within 0.1 eV of the edge.", "A density-of-states mass is that of one band with both spins which would hold as many carriers.", "The moments are held in their order, which a real crystal may have lost at 300 K. Another order, even of nearly the same energy, can halve or double a heavy mass.", "Values are capped at 50 mₑ. A heavier mass is only rough, and the interpolation's noise can make it far too light.", "These masses can depend strongly on the U, and with the same U two codes differed by a quarter in one of our tests. Real carriers in such a crystal may hop as small polarons, which are left out.", "Coordinates of k are in the reciprocal axes of the conventional cell.", "The remaining notes are on the crystal's structure and ground state.", "In our tests on oxides of divalent Mn or Ni, the gap in r²SCAN with a U was mostly too narrow, by up to 1.8 eV.", "r²SCAN+U+rVV10 can choose the wrong magnetic order, or give one to a crystal that really has none."], "caution": "Some of these results are doubtful; see the notes after them.", "structure": {"cell": {"a": 6.11, "b": 6.227, "c": 10.504, "alpha": 75.79, "beta": 82.08, "gamma": 70.4}, "sites": [["Mn", "1a", 0, 0, 0], ["Mn", "1g", 0, 0.5, 0.5], ["H", "2i", 0.0956, 0.33, 0.1046], ["H", "2i", 0.1365, 0.1398, 0.7097], ["H", "2i", 0.1774, 0.6201, 0.8754], ["H", "2i", 0.2236, 0.8036, 0.5139], ["H", "2i", 0.2551, 0.9317, 0.2964], ["H", "2i", 0.2672, 0.6126, 0.6466], ["H", "2i", 0.28, 0.12, 0.3625], ["H", "2i", 0.3693, 0.1408, 0.628], ["H", "2i", 0.3769, 0.1649, 0.8685], ["H", "2i", 0.4543, 0.8879, 0.8882], ["S", "2i", 0.3482, 0.531, 0.2122], ["O", "2i", 0.0313, 0.7295, 0.902], ["O", "2i", 0.156, 0.6969, 0.5791], ["O", "2i", 0.1758, 0.7679, 0.1776], ["O", "2i", 0.2011, 0.1771, 0.6206], ["O", "2i", 0.291, 0.4207, 0.3492], ["O", "2i", 0.324, 0.0278, 0.8981], ["O", "2i", 0.3308, 0.9526, 0.366], ["O", "2i", 0.3443, 0.3864, 0.1211], ["O", "2i", 0.4169, 0.4434, 0.7952]], "relaxed_in": "r²SCAN+U+rVV10 (U = 1.7 eV on Mn)", "starting_structure": "a measured one from the Crystallography Open Database"}, "values": {"electron_mass_mₑ": 0.5, "electron_masses_by_direction_mₑ": {"at 6° from the normal to the ab plane": 0.52, "across that direction": 0.5}, "electron_density_of_states_mass_mₑ": 0.31, "effective_density_of_conduction_states_at_300_K_per_cm3": 4.4e+18, "conduction_bottom_at": "Γ", "distance_to_the_next_conduction_band_of_its_spin_eV": 1.41, "distance_to_the_conduction_bottom_of_the_other_spin_eV": 0.23, "hole_mass_mₑ": 10, "hole_masses_by_direction_mₑ": {"along b": 3.5, "at 4° from the normal to the bc plane": "over 50", "normal to the ab plane": "over 50"}, "hole_density_of_states_mass_mₑ": 7.6, "effective_density_of_valence_states_at_300_K_per_cm3": 5.2e+20, "valence_top_at": "zone-boundary point k = (0, 0, 0.5)", "distance_to_the_next_valence_band_of_its_spin_eV": 0.25, "distance_to_the_valence_top_of_the_other_spin_eV": 1.85}, "ground_state": {"method": "r²SCAN+U+rVV10", "program": "dft", "energy_above_hull_meV_per_atom": 0, "magnetic_order": "ferromagnetic", "kind_of_order_is_decided_in_this_method": false}, "notes_on_the_results": {"notes": ["The valence band comes within 0.02 eV of its top at Γ too.", "Holes, whose edge lies at the zone-boundary point k = (0, 0, 0.5): 3.51 mₑ along b, 200 at 4° from the normal to the bc plane and 8200 normal to the ab plane, with a harmonic mean of 10.4. Their band comes within 0.02 eV of that edge at Γ, where the gap counts as direct. Their density-of-states mass, that of one band with both spins which would hold as many carriers as all their valleys do, is 7.59 mₑ. At the edge's own wavevector, the next band of its spin lies 0.33 eV lower. Among the states within 0.1 eV of the edge, that vertical distance falls to about 0.25 eV. The other spin's edge lies about 1.85 eV lower.", "The remaining notes are on the crystal's structure and ground state.", "The magnetic order is undecided, since the lowest states are too close to rank with confidence.", "The gap depends on the order: in r²SCAN+U+rVV10 and on the same k-points, another state, with opposed spins and no net moment, has a gap that is 0.18 eV wider."], "on_the_method": {"known_error": "We have no test on magnets or on bands as narrow as its holes', whose masses depend strongly on the functional and the U, and whose real carriers often hop as small polarons."}}, "run_times": {"this_property": ["r²SCAN+U+rVV10 single point with band energies, 5 runs (42 atoms, 108 k-points, spin-polarised): from 45 s to 1.8 min (both of those: bands at 320 k-points) on 16 vCPUs (AMD EPYC), summing to 5.4 min.", "BoltzTraP2, band interpolation and Boltzmann transport (42 atoms, 5 bands, 450 irreducible k-points): 7 s on 4 vCPUs (AMD EPYC).", "Together these used 86 vCPU-minutes."]}}